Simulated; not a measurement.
{"formula": "Mg2CoRh5B2", "space_group": "P4/mbm", "property": "dilute substitutional solute", "of": {"solute": "O", "on_the_site_of": "B"}, "method": {"name": "r²SCAN supercell, relaxed in a fixed cell and corrected for its strain", "program": "dft", "known_error": "In pure non-magnetic metals, plain r²SCAN missed 22 measured heats of solution by 0.13 eV on average and up to 0.5, 32 changes of volume by 0.6 Å³ and up to 3.8, with transition metals' the worst, and 18 bindings with a vacancy by 0.07 eV and up to 0.2, and all three heats at saturation were 0.3 to 0.7 eV too high; no compound was checked; no magnet was checked in this functional."}, "notes": ["One atom of O took the place of one of B in a ferromagnetic supercell of 80 atoms that repeats every 11.0 Å, and the atoms were relaxed in the fixed cell.", "The remaining notes are on the crystal's structure and ground state.", "r²SCAN can give a metal moments that are too large, or that the real one lacks, and can choose the wrong order."], "structure": {"cell": {"a": 9.312, "c": 2.901}, "sites": [["Mg", "4g", 0.1761, 0.6761, 0], ["Co", "2a", 0, 0, 0], ["Rh", "2c", 0, 0.5, 0.5], ["Rh", "8j", 0.0712, 0.2151, 0.5], ["B", "4g", 0.3734, 0.8734, 0]], "relaxed_in": "r²SCAN", "starting_structure": "a calculated one from the Materials Cloud three-dimensional crystals database, as copied in the data set Massive Atomic Diversity"}, "values": {"replaces": "B", "heat_of_solution_from_its_element_eV": -0.21, "chemical_potential_of_the_replaced_atom_for_that_heat_from_its_element_eV": -1.53, "heat_of_solution_at_saturation_eV": 4.72, "change_of_volume_Å3_per_solute_atom": 3.0}, "ground_state": {"method": "r²SCAN", "program": "dft", "energy_above_hull_meV_per_atom": 0, "magnetic_order": "ferromagnetic"}, "notes_on_the_results": {"notes": ["Its heat of solution on B is −0.21 eV, counted from O₂ molecules, so dissolving it gives off heat. That is for the growth of the host that favours the solute most, with a chemical potential, counted from the element at 0 K, of −1.53 eV for B, in equilibrium with elemental Co, solid MgRh from the Materials Project and solid MgRh₃ from the Materials Project. At saturation the heat on B is 4.72 eV, with chemical potentials, counted from the elements at 0 K, of −4.36 eV for O and −0.95 eV for B, in equilibrium with elemental Rh, solid Co₇Rh₆ from our own calculations and solid MgO from the Materials Project. That heat depends on how stable solid Co₇Rh₆ really is, for which only a predicted structure was used. The higher the heat at saturation, the less dissolves there. The other elements' sites weren't calculated, and may be cheaper.", "Relaxing moves the nearest atoms: 6 Rh by 0.04 Å outwards on average. The O ends 0.95 Å off the site, and as nearest neighbours has 1 Mg at 1.90 Å and 4 Rh at 2.09 Å. By the cell's stress and the host's bulk modulus, each atom of O would swell the crystal by 3.0 Å³, or 24% of a mean atom's volume. The O has next to no moment. It changes the crystal's net moment by −0.08 μB.", "No site between the atoms was calculated. The cell was relaxed again after the O had been pushed 0.3 Å off its place, so that no symmetry could hold it. That gained no more than 0.02 eV. A lower form may still have been missed. Zero-point motion and the entropy of vibrations are left out."]}, "run_times": {"this_property": ["Choice of a supercell: 3 s on 16 vCPUs (AMD EPYC).", "r²SCAN single point, 4 runs (spin-polarised): from 53 s (20 atoms, 768 k-points) to 12 min (80 atoms, 192 k-points) on 16 vCPUs (Intel Xeon), summing to 15 min.", "r²SCAN relaxation in a fixed cell, 3 runs (80 atoms, 3×3×3 k-mesh, spin-polarised): from 4.4 min (4 steps) to 8.4 min (6 steps) on 16 vCPUs (Intel Xeon), summing to 20 min.", "Together these used 9.5 vCPU-hours.", "Its runs, timed or not, include those on the perfect crystal, but not any shared ones behind its elements' energies and its competing phases."]}}